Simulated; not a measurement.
{"formula": "CuSc6Se5", "space_group": "C2/m", "property": "optical response and colour of a metal", "method": {"name": "r²SCAN", "program": "dft", "known_error": "In our tests on 21 metals, its reflectance near 633 nm missed the measured one by 4 percentage points in the median, but by 19 to 28 in copper, TiN and AuAl₂, and in an earlier test by 38 in VN."}, "notes": ["The spectrum is that of independent particles, without local fields or spin–orbit coupling. The free electrons' damping isn't calculated, but taken as 0.1 eV. The transitions between bands are smeared by 0.1 eV, and their lifetimes, which would smooth peaks and dips, are left out.", "A reflectance is a flat surface's at normal incidence, and the colour is that of its mirror reflection in daylight. They and ε are means over polarisations. The film is free-standing and has that mean ε, and the sunlight is AM1.5G. The sphere is far smaller than the wavelength, and a value for a range is a mean over photon energy.", "The lowest plasmon is taken as the first energy at which ε₁ rises through zero with an ε₂ under 2, or under 5 if that zero is sharp. The strongest peak of energy loss can lie far higher. Over 8 eV ε₁ often grazes zero, so the plasmon can be many eV wide, and another zero could have counted. Its energy hasn't been tested against measurement."], "structure": {"cell": {"a": 6.687, "b": 11.56, "c": 6.679, "beta": 109.44}, "sites": [["Cu", "2a", 0, 0, 0], ["Sc", "4i", 0.2335, 0, 0.7613], ["Sc", "8j", 0.235, 0.1569, 0.236], ["Se", "2d", 0, 0.5, 0.5], ["Se", "4g", 0, 0.3344, 0], ["Se", "4h", 0, 0.1733, 0.5]], "relaxed_in": "r²SCAN", "starting_structure": "a calculated one from the Alexandria database"}, "values": {"unscreened_plasma_energy_of_free_electrons_eV": 2.49, "least_unscreened_plasma_energy_over_polarisations_eV": 2.4, "polarisation_of_plasmon_and_onset": "none, as they are those of the mean ε", "lowest_plasmon_eV": 17.85, "interband_onset_eV": null, "reflectance_percent": {"450 nm": 29, "550 nm": 30, "633 nm": 38, "650 nm": 40}, "permittivity_at_633_nm": {"ε1": -0.25, "ε2": 7.7}, "interband_ε2": {"0.5 eV": 31, "0.75 eV": 29, "1 eV": 25, "1.25 eV": 18, "1.5 eV": 13, "2 eV": 7.3, "3 eV": 4.5, "5 eV": 8.5}, "plasmonic_quality_−ε1/ε2_at_633_nm": 0.03, "colour_CIELAB": {"L*": 63, "a*": 7, "b*": 5, "C*": 8}, "sunlight_absorbed_by_an_opaque_piece_percent": 57, "daylight_through_a_10_nm_film_percent": 54, "width_of_hyperbolic_range_eV": 0.0, "absorption_of_a_small_sphere_in_water_um2_per_um3": {"400 to 700 nm": 24, "700 to 1350 nm": 9.7}, "mean_interband_ε2_from_800_to_2500_nm": 23}, "ground_state": {"method": "r²SCAN", "program": "dft", "energy_above_hull_meV_per_atom": 2, "magnetic_order": "none"}, "notes_on_the_results": {"notes": ["The free electrons' plasma energy is 2.49 eV (2.6 at 5° from a, 2.5 along b and 2.4 nearly perpendicular to the ab plane). The mean ε₁ first rises through zero at 0.43 eV, but with an ε₂ of 37 that is too damped to count as a plasmon. The lowest zero that is sharp, or has little loss, is the plasmon at 17.85 eV.", "Up to 8 eV, the mean ε₂ of the transitions between bands has a local peak of 8.7 at 4.8 eV. It is already over 1 at 0.3 eV, the lowest energy that is looked at, so no onset is given. A clear window, in which it stays under 1 just above the plasmon, is looked for only where the plasmon lies under 5 eV.", "At 633 nm, depending on the polarisation, the reflectance runs from 37 to 39%, a contrast of 3 points by the unrounded values.", "Between 0.5 and 5 eV, a small sphere of it in water absorbs with its most prominent peak at 2.96 eV, where its cross-section for each volume is 29 μm² per μm³ and ε is 1.5 + 4.9i for the polarisation that absorbs most. By 5 eV that cross-section has risen further, to 38. The sphere's plasmon needs ε₁ near −3.5 and a small ε₂.", "From 0.67 eV to 1.28 eV, ε₁ is negative for one polarisation and positive for another, and that is the widest of several such stretches. But to count as hyperbolic it has to be larger in size than ε₂ in both, and no such range is 0.05 eV wide. Within that stretch it comes nearest at 0.96 eV, where ε is −2.8 + 26i along b and 2.8 + 27i at 41° from a."]}, "run_times": {"this_property": ["r²SCAN single point with independent-particle optics (12 atoms, 256 k-points, 128-point k-mesh for the optics, 184 bands, k·p interpolation between the k-points): 58 s on 16 vCPUs (AMD EPYC)."]}}